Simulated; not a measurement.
{"formula": "BaHgMnCl4", "space_group": "P2_1/m", "property": "Bader charges", "method": {"name": "r²SCAN+U+rVV10 (U = 1.7 eV on Mn), with Bader's analysis of the density", "program": "our DFT code", "known_error": "In our tests on over 100 crystals, our DFT code's and VASP's mean charges of an element differed by 0.01 e in the median, and by about 0.3 e at most, in perchlorates, where our DFT code's match a calculation with all the electrons."}, "notes": ["Sites are numbered by element in the order of the structure's list, and are given only where an element's atoms differ by 0.05 e or more.", "A Bader charge is not an oxidation state: in a salt it's usually smaller, and in an alloy it also counts how the atoms share the space.", "Our own script averages the atoms' charges, and gives any maximum of the density on a bond between two like atoms of a non-metal or metalloid to those atoms.", "The values leave out spin–orbit coupling.", "The remaining notes are on the crystal's structure and ground state.", "In our tests on five chlorides and bromides, the gap in r²SCAN with a U was up to 1.5 eV too narrow.", "r²SCAN+U+rVV10 can choose the wrong magnetic order, or give one to a crystal that really has none."], "caution": "The crystal's structure or ground state is in some doubt; see the notes after the results.", "structure": {"cell": {"a": 7.074, "b": 6.979, "c": 8.851, "beta": 107.87}, "sites": [["Ba", "2e", 0.2079, 0.25, 0.4615], ["Hg", "2e", 0.6432, 0.25, 0.9], ["Mn", "2e", 0.6304, 0.25, 0.2284], ["Cl", "2e", 0.2847, 0.25, 0.139], ["Cl", "2e", 0.6612, 0.25, 0.5222], ["Cl", "4f", 0.1379, 0.0081, 0.7357]], "relaxed_in": "r²SCAN+U+rVV10 (U = 1.7 eV on Mn)", "starting_structure": "a calculated one from the Alexandria database"}, "values": {"mean_charges_e": {"Ba": 1.61, "Hg": 0.02, "Mn": 1.37, "Cl": -0.75}, "charges_of_unlike_sites_e": {"Cl1": -0.73, "Cl2": -0.79, "Cl3": -0.75}, "mean_basin_volumes_Å3": {"Ba": 26.6, "Hg": 39.9, "Mn": 12.9, "Cl": 31.8}}, "ground_state": {"method": "r²SCAN+U+rVV10", "program": "our DFT code", "energy_above_hull_meV_per_atom": 145, "magnetic_order": "antiferromagnetic"}, "notes_on_the_results": {"notes": ["The remaining notes are on the crystal's structure and ground state.", "The crystal's relaxation moved far from the starting structure."]}, "run_times": {"this_property": ["Our DFT code, r²SCAN+U+rVV10 single point with Bader charges (28 atoms, 60 k-points, spin-polarised): 2.3 min on 16 vCPUs (Intel Xeon)."]}}